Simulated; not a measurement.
{"film": "amorphous In–Ga–Zn oxide (In:Ga:Zn = 1:1:4)", "defect": "an oxygen vacancy", "method": "Plane-wave PAW DFT in VASP 6.6.1, with the potentials In_d, Ga_d_GW, Zn, O and H, at 450 eV, in a periodic amorphous cell of about 72 metal atoms, made self-consistent at the one k-point (¼, ¼, ¼). Each run begins with a rough one in PBEsol, which in a charged cell gives a BRMIX warning, as it starts from neutral atoms. Every run is a single point at a structure that r²SCAN relaxed in our DFT code, in a cell that a learned potential had quenched. A defect's structure is a minimum from a search about one site. It needn't be the lowest there, nor its charge the stable one. The cell has one defect for about 100 O, and a uniform background cancels any charge. Its O are matched to the perfect film's by the least movement, which also names any vacant site, and a distance from the defect is from the nearest of that site and its H. r²SCAN and LAK are meta-GGAs, and HSE06 is a screened hybrid. A quadrupole coupling, as NMR sees it, is C_Q = eQV_zz/h, where V_zz is the largest principal value in size of the electric field gradient at the nucleus, with the atoms at rest and no spin. η is that tensor's asymmetry, from 0 to 1, and near 1 the sign of C_Q means little. Q is 2.85783 for ²H, −25.58 for ¹⁷O, 772 for ¹¹⁵In, 107 for ⁷¹Ga and 122 for ⁶⁷Zn, in mb (Pyykkö, Mol. Phys. 116, 1328, 2018), the last good to 8%. The cores are frozen, so their polarisation is left out. The atoms described are any H, any hydroxyl's O, the nearest metal to any H on metal and, where electrons are trapped, the nearby metal or pair of metals whose spheres gain most s electrons in r²SCAN. Beside an H, those must also match the metals that hold the electrons in our DFT code. If that leaves no O or no metal, the most changed one is added, which is that within 4 Å whose 1s level the defect moves most, up or down. In, Ga and Zn count as bonded to O within 2.65, 2.35 and 2.5 Å, and to H within 2.45, 2.2 and 2.25, and H to O within 1.3.", "film's_making": "The film is modelled by 6 cubic, periodic and stoichiometric cells of 156 atoms, with no surface and no hydrogen of their own. A learned potential cooled each from a melt, at 10 K/ps from 1,900 to 700 K, at no pressure. 2 more of this film's cells were dropped for beginning to crystallise. r²SCAN relaxed the cells to zero pressure, though a cube keeps a shear stress of about 1 GPa, and aged them: it put a vacancy (neutral, and +2) or a proton at each O, or a hydride beside each metal atom, relaxed, undid that and relaxed again, and kept any form that was over 0.04 eV lower with no O–O or metal–metal bond. A wider search can still find lower ones. A sputtered or ALD film isn't made so, and its structure may differ.", "known_errors": "Against PySCF's r²SCAN with all electrons in 11 small molecules, the gradients at In, Ga and Zn were on average 10 to 12% too small with the usual potentials, and 2 to 4% with semicore ones, which free the next s and p shells. With either they were about 4% too small at O, and 3% too large at H. In four cells of amorphous InGaZnO₄, semicore potentials raised In's by 10%, Ga's by 9% and Zn's by 4%. No value here is corrected for that. In five defects' cells with the usual potentials, a cutoff of 600 eV or four k-points moved an element's in r²SCAN by under 1% on average. No larger cell was tried, and no second code has repeated a film.", "lab_check": "Against seven measured couplings of Zn, Ga and O in crystalline oxides and hydroxides, r²SCAN's median miss was 20%, which misses our bar of 15%, LAK's 20% and HSE06's 18%. r²SCAN's were 20 to 26% too small at three Ga, 43% at the one Zn, and up to 17% too large at three O. With semicore potentials, which we tried afterwards, its median miss was 18%. We found none at In or H, or in a film.", "series": "Quadrupole couplings: oxygen vacancies in amorphous In–Ga–Zn oxide (In:Ga:Zn = 1:1:4)", "cell": {"name": "cell 6, site 102", "atoms_with_no_defect": "In12 Ga12 Zn48 O84", "side_Å": 12.51, "film's_density_g/cm³": 5.7}, "charge": "+2", "metals_about_the_vacant_site_in_the_perfect_film": "Zn4", "atoms_within_4_Å_of_the_defect_or_described_below,_by_their_numbers_in_this_cell,_xyz_in_Å": "the vacant site: 0.00 0.00 0.00; Zn 60: -1.54 -0.58 0.93; Zn 39: -0.24 1.95 0.56; O 146: -1.35 -1.21 -0.97; Zn 69: -0.89 0.39 -1.96; O 134: -0.72 0.74 2.09; Zn 71: 2.13 -1.24 -0.15; O 80: -0.02 2.22 -1.57; O 92: 2.91 0.46 -0.24; O 113: 1.28 2.87 1.21; O 149: -1.91 -2.41 1.43; O 150: -1.96 2.80 0.30; O 78: 2.10 -2.36 1.35; Zn 48: -1.49 -3.08 -0.34; O 119: -2.88 0.86 -1.73; O 74: 2.21 -1.98 -1.88; O 129: 0.20 0.14 -3.52; O 147: -3.35 0.33 1.18; Ga 15: -3.37 1.67 -0.09; O 142: 1.59 0.43 3.39; Zn 67: 1.68 -1.67 3.07; Zn 54: 1.14 1.91 -3.19; Ga 21: 1.82 2.14 2.78; Zn 52: -2.59 1.23 2.75; Zn 32: -3.36 -1.17 -1.78; Zn 43: 0.56 -3.13 -2.40", "about_this_form": ["The film doesn't go back once this defect is undone, so its changes include a lasting rearrangement."], "nuclei": [{"nucleus": "¹⁷O of atom 146", "is": "the most changed O within 4 Å", "neighbours_(and_how_many_O_each_metal_has)": "Zn at 1.94 Å (4 O), Zn at 1.98 Å (4 O), Zn at 2.01 Å (4 O), Zn at 2.17 Å (5 O)", "from_the_defect_Å": 2.06, "in_the_perfect_film": "Zn at 1.93 Å (4 O), Zn at 1.99 Å (4 O), Zn at 2.00 Å (4 O), Zn at 2.05 Å (4 O)", "moved_from_there_Å": 1.22, "in_the_perfect_film_in_r²SCAN": {"C_Q_MHz": 3.61, "η": 0.42}, "C_Q_MHz": {"r²SCAN": -2.9, "LAK": -2.79, "HSE06": -2.98}, "η": {"r²SCAN": 1.0, "LAK": 0.98, "HSE06": 1.0}}, {"nucleus": "⁶⁷Zn of atom 71", "is": "the most changed metal within 4 Å", "neighbours": "O at 1.87, 1.88 and 1.88 Å; nearest metal Zn at 2.99 Å", "from_the_defect_Å": 2.47, "in_the_perfect_film": "O at 1.93, 1.96, 1.97 and 1.97 Å; nearest metal Zn at 3.07 Å", "moved_from_there_Å": 0.53, "in_the_perfect_film_in_r²SCAN": {"C_Q_MHz": 6.6, "η": 0.84}, "C_Q_MHz": {"r²SCAN": 55.3, "LAK": 56.3, "HSE06": 56.1}, "η": {"r²SCAN": 0.17, "LAK": 0.16, "HSE06": 0.19}}], "other_atoms_within_4_Å": {"columns": "the atom (and its neighbours), its distance from the defect in Å, C_Q in MHz in the perfect film in r²SCAN, the same here in r²SCAN, LAK and HSE06, and η here in r²SCAN", "rows": ["Zn 60 (4 O) 1.89 -12.0 -20.1 -20.4 -21.2 0.31", "Zn 39 (4 O) 2.04 22.9 29.3 29.9 29.7 0.64", "Zn 69 (4 O) 2.19 11.8 31.2 31.7 31.4 0.47", "O 134 (GaZn3, was Ga2Zn2) 2.33 1.64 -3.94 -3.83 -4.03 0.60", "O 80 (InZn3, was In2Zn2) 2.72 2.37 2.99 2.84 3.13 0.76", "O 92 (GaZn2) 2.96 5.30 4.75 4.45 4.88 0.47", "O 113 (InGaZn) 3.37 5.64 5.91 5.48 6.15 0.80", "O 149 (InZn3) 3.39 1.83 -1.79 -1.72 -1.95 0.18", "O 150 (InGaZn2) 3.43 1.54 2.35 2.25 2.36 0.87", "O 78 (Zn4) 3.43 1.75 -2.17 -2.11 -2.22 0.92", "Zn 48 (4 O) 3.44 -13.7 22.9 23.2 23.2 0.64", "O 119 (Ga2Zn2, was Ga2Zn) 3.47 4.49 -3.57 -3.48 -3.68 0.56", "O 74 (InZn3) 3.51 -2.39 2.18 2.09 2.30 0.61", "O 129 (Zn4) 3.53 1.94 2.60 2.47 2.67 0.28", "O 147 (GaZn2) 3.57 3.44 -3.05 -2.94 -3.16 0.84", "Ga 15 (4 O) 3.76 -9.8 -10.8 -10.6 -11.4 0.36", "O 142 (InGa2Zn) 3.77 2.03 4.07 3.85 4.23 0.55", "Zn 67 (4 O) 3.88 -19.4 31.3 31.7 31.8 0.40", "Zn 54 (4 O) 3.89 10.7 11.6 12.1 12.1 0.73", "Ga 21 (4 O, was 5 O) 3.96 -22.5 -18.2 -18.2 -19.0 0.63", "Zn 52 (4 O) 3.97 22.4 29.1 29.6 29.8 0.68", "Zn 32 (5 O, was 4 O) 3.98 15.9 14.1 14.4 14.1 0.66", "Zn 43 (4 O) 3.98 -30.1 49.5 50.2 50.2 0.86"]}, "run_times": ["r²SCAN ground state, with core levels and field gradients, in VASP, 2 runs (155 to 156 atoms): 666 to 728 s each on 16 vCPUs (AMD EPYC, Intel Xeon).", "LAK ground state, with core levels and field gradients, in VASP (155 atoms): 690 s on 16 vCPUs (AMD EPYC).", "HSE06 ground state, with core levels and field gradients, in VASP (155 atoms): 3,762 s on 16 vCPUs (AMD EPYC)."]}